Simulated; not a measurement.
{"formula": "CaRh2B2", "space_group": "Fddd", "property": "vacancy", "of": {"defect": "B vacancy", "charge": 0}, "method": {"name": "r²SCAN supercell, relaxed in a fixed cell", "program": "dft", "known_error": "In 25 pure metals the vacancy's energy was 0.3 eV from the measured one on average and up to 1.1 eV off; no alloy or metallic compound was checked, and of magnetic compounds only two oxides, whose O vacancies were 0.3 and 0.9 eV too high."}, "notes": ["It is in a supercell of 60 atoms that repeats every 10.3 Å.", "In the compound the chemical potential of B is at most its element's, and wherever it is lower, the vacancy costs less by as much."], "structure": {"origin_choice": 2, "cell": {"a": 5.922, "b": 9.225, "c": 10.515}, "sites": [["Ca", "8a", 0.125, 0.125, 0.125], ["Rh", "16g", 0.125, 0.125, 0.4946], ["B", "16f", 0.125, 0.4489, 0.125]], "relaxed_in": "r²SCAN", "starting_structure": "a measured one from the Crystallography Open Database"}, "values": {"formation_energy_with_its_atom_put_in_its_element_eV": 1.75, "the_same_with_no_atom_moved_eV": 1.9, "element_as": "α-rhombohedral B (space group R-3m)", "change_of_net_moment_muB": 0.0}, "ground_state": {"method": "r²SCAN", "program": "dft", "energy_above_hull_meV_per_atom": 0, "magnetic_order": "none"}, "notes_on_the_results": {"notes": ["Relaxing moves the nearest atoms: 4 Rh by 0.02 Å inwards on average.", "A learned potential (PET-OMat) gave DFT its first guess, and found no other low minimum by pushing the atoms around this vacancy."]}, "run_times": {"this_property": ["The learned potential PET-OMat, relaxations of a supercell with a vacancy (59 atoms, 1 defect position): 28 s on 16 vCPUs (AMD EPYC).", "r²SCAN relaxation in a fixed cell, 2 runs (24 k-points, 4 steps): 54 s (59 atoms) and 58 s (60 atoms) on 16 vCPUs.", "r²SCAN single point, 5 runs: from 37 s (59 atoms, 24 k-points) to 3.9 min (59 atoms, 180 k-points) on 16 vCPUs, summing to 8.8 min.", "r²SCAN single point (10 atoms, 144 k-points): 9 s on 4 vCPUs (AMD EPYC).", "Together these used 3.0 vCPU-hours.", "Its runs, timed or not, include those on the perfect crystal, but not any shared ones behind its element's energy."]}}